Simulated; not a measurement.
{"formula": "CsEuPSe4", "space_group": "P2_1/m", "property": "band gap", "method": {"name": "HSE06, without phonons or spin–orbit coupling", "program": "our DFT code", "known_error": "In our tests on three rock-salt chalcogenides of divalent europium, HSE06's gap was 1 to 1.5 eV narrower than the measured one, and we have no test on its other compounds."}, "notes": ["Whether the gap is direct is judged in the zone of the magnetic cell, which is twice as large as the crystal's primitive cell and folds its bands.", "With divalent europium this gap depends on the code: VASP's is usually about 0.3 eV narrower than our DFT code's.", "HSE06 with spin–orbit coupling isn't set up here for magnets.", "The remaining notes are on the crystal's structure and ground state.", "r²SCAN can make the volume of a compound of divalent Eu 5% too small.", "r²SCAN puts europium's filled 4f states too high, so the real gap may be much wider than r²SCAN's.", "r²SCAN+rVV10 can choose the wrong magnetic order, or give one to a crystal that really has none."], "caution": "The crystal's structure or ground state is in some doubt; see the notes after the results.", "structure": {"cell": {"a": 6.601, "b": 7.06, "c": 9.856, "beta": 110.82}, "sites": [["Cs", "2e", 0.2116, 0.25, 0.422], ["Eu", "2e", 0.2795, 0.25, 0.9608], ["P", "2e", 0.6815, 0.25, 0.812], ["Se", "2e", 0.8744, 0.25, 0.0471], ["Se", "2e", 0.8841, 0.25, 0.6772], ["Se", "4f", 0.4691, 0.5033, 0.7709]], "relaxed_in": "r²SCAN+rVV10", "starting_structure": "a calculated one from the Open Quantum Materials Database"}, "values": {"band_gap_eV": 1.48, "gap_type": "direct", "least_direct_gap_eV": 1.48, "band_gap_with_spin_orbit_eV": null}, "ground_state": {"method": "r²SCAN+rVV10", "program": "our DFT code", "energy_above_hull_meV_per_atom": 0, "band_gap_eV": 0.09, "magnetic_order": "antiferromagnetic", "kind_of_order_is_decided_in_this_method": false}, "notes_on_the_results": {"notes": ["The remaining notes are on the crystal's structure and ground state.", "The magnetic order is undecided, since the lowest states are too close to rank with confidence."]}, "run_times": {"this_property": ["Our DFT code, HSE06 single point with band energies (28 atoms, 12 k-points, bands at 7 k-points, spin-polarised): 1.9 min on 32 vCPUs (Intel Xeon)."]}}